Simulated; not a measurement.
{"formula": "MoS2", "space_group": "P6_3/mmc", "property": "self-trapping of a carrier as a small polaron", "of": {"carrier": "hole"}, "method": {"name": "r²SCAN+rVV10 supercell at one k-point, searched from several distortions in PBEsol, with the carrier's self-interaction avoided by taking its energy from an orbital of the distorted, neutral cell and its forces from a run with a twentieth of it", "program": "VASP 6.6.1, with our DFT code for the permittivities", "known_error": "In 34 cases in oxides and halides, of which only three were free holes, it agreed with measurement on whether a carrier traps itself."}, "notes": ["A starting distortion around a single atom was calculated for Mo and S."], "caution": "Some of these results are doubtful; see the notes after them.", "values": {"trapping_energy_eV": 0.0}, "structure": {"cell": {"a": 3.176, "c": 12.514}, "sites": [["Mo", "2b", 0, 0, 0.25], ["S", "4f", "1/3", "2/3", 0.1258]], "relaxed_in": "r²SCAN+rVV10", "starting_structure": "a calculated one from the Materials Project"}, "ground_state": {"method": "r²SCAN+rVV10", "program": "our DFT code", "energy_above_hull_meV_per_atom": 5, "magnetic_order": "none"}, "notes_on_the_results": {"notes": ["The perfect crystal gains by a distortion that a defect or a carrier set off in another calculation, so it is probably unstable at 0 K, and these numbers are for the undistorted form.", "The supercell has 54 atoms, and its images lie 9.5 Å apart. In that cell, at one mean-value k-point, away from Γ, VASP relaxed five starting distortions with PBEsol, in which none bound the hole, and then the likeliest of them with r²SCAN+rVV10. In r²SCAN+rVV10, at that k-point, the undistorted cell's highest filled orbital is 71% on Mo and 29% on S, counting only what lies within spheres about the atoms.", "No self-trapped hole was found. From the likeliest starting structure it spread too far to count as localised in both functionals, even when the forces that it exerts on the atoms were artificially increased. So the trapping energy is given as 0. A large polaron, wider than the cell, isn't ruled out.", "The remaining notes are on the crystal's structure and ground state.", "The crystal lies 5 meV per atom above another structure of this formula, a measured one (COD 1531960) in space group P6_3/mmc too but with its atoms arranged differently.", "At its size, the gap in r²SCAN+rVV10 is typically 20 to 40% too narrow, by our tests, and can be under half the real one."]}, "run_times": {"this_property": ["Our DFT code, r²SCAN single point, 2 runs (6 atoms): 3 s (98 k-points) and 3 s (432 k-points) on 4 vCPUs.", "Our DFT code, r²SCAN single point with band energies, 3 runs (6 atoms, 98 k-points): from 3 s (bands at 6 k-points) to 5 s (bands at 10 k-points) on 4 vCPUs, summing to 12 s.", "Our DFT code, r²SCAN DFPT Γ-point phonons, permittivity and Born charges with their ground state (6 atoms, 243 k-points, 243-point k-mesh for the density and further k-points of its own for the field's response): 13 s on 16 vCPUs (AMD EPYC)."]}}